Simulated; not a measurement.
{"formula": "BaCaAuN", "space_group": "Cmcm", "property": "band gap under pressure", "method": {"name": "r²SCAN, from cells of slightly less and more volume with the shape and atoms relaxed, at 0 K", "program": "dft", "known_error": "In our tests of r²SCAN on nine mostly stiff crystals without moments, the gap's dE/d ln V was on average 1.0 eV from the measured one and its dE/dP 7 meV per GPa, though a soft crystal's error per GPa can be many times that."}, "notes": ["The remaining notes are on the crystal's structure and ground state.", "The ground state's two gaps alone don't show whether spin–orbit coupling has inverted the bands."], "caution": "Some of these results are doubtful; see the notes after them.", "structure": {"cell": {"a": 3.842, "b": 19.836, "c": 4.98}, "sites": [["Ba", "4c", 0, 0.1056, 0.25], ["Ca", "4c", 0, 0.2778, 0.25], ["Au", "4c", 0, 0.4584, 0.25], ["N", "4c", 0, 0.7023, 0.25]], "relaxed_in": "r²SCAN", "starting_structure": "a calculated one, made by putting other elements into a structure from the Materials Project or the Crystallography Open Database and relaxing it with the learned potential PET-OMat"}, "values": {"gap_slope_with_pressure_meV_per_GPa": 4.5, "gap_slope_with_log_volume_eV": -0.21, "least_direct_gap_slope_with_log_volume_eV": -0.28, "hydrostatic_bulk_modulus_GPa": 46.2}, "ground_state": {"method": "r²SCAN", "program": "dft", "energy_above_hull_meV_per_atom": 0, "band_gap_eV": 0.12, "band_gap_with_spin_orbit_eV": 0.17, "magnetic_order": "none"}, "notes_on_the_results": {"notes": ["With 1% less and more volume (steps of 0.01 in ln V), and the shape and atoms relaxed, the pressure changes by +0.47 and −0.45 GPa, which is a bulk modulus of 46.2 GPa. Each 1% of volume changes a by 0.28%, b by 0.62% and c by 0.09%.", "The r²SCAN gap changes by +2 meV when squeezed and by −2 meV when stretched, so dE/d ln V is −0.21 eV and dE/dP is 4.5 meV per GPa.", "The least direct gap changes by +3 meV when squeezed and by −3 meV when stretched, so its dE/d ln V is −0.28 eV and its dE/dP is 6.2 meV per GPa.", "A slope of under 1 eV in the volume is within the method's error, so even its sign is unsure.", "Spin–orbit coupling may invert the bands, and these values, which leave it out, could then be far off.", "The remaining notes are on the crystal's structure and ground state.", "In r²SCAN, a gap as narrow as this crystal's is often half the real one, or less."]}, "run_times": {"this_property": ["r²SCAN relaxation in a fixed cell, 6 runs (8 atoms, 200 k-points): from 8 s (2 steps) to 15 s (3 steps) on 16 vCPUs (Intel Xeon), summing to 63 s.", "r²SCAN single point with band energies, 3 runs (8 atoms, 189 k-points, bands at 128 k-points): 11 to 13 s each on 16 vCPUs (Intel Xeon), summing to 37 s.", "Together these used 27 vCPU-minutes."]}}